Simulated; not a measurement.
{"formula": "BaPb(CO3)2", "space_group": "C2/c", "property": "refractive index and optical absorption", "method": {"name": "r²SCAN by independent particles, moved to HSE06's gap, without excitons, local fields, phonons or spin–orbit coupling", "program": "dft", "known_error": "In our tests on 54 crystals with direct gaps over 1.2 eV, it missed the refractive index measured below the gap by 3% on average, while Abbe numbers were about a quarter too high, and absorption near the edge was often only half the measured."}, "notes": ["Local fields, which are strong in a molecule or a molecular ion, would lower the index most along its bonds, and can halve the birefringence, though they hardly changed a carbonate's. If p, d or f levels of Pb form a band edge, spin–orbit coupling mixes them, which can brighten a weak or forbidden transition, though not one that parity forbids.", "The onsets share the error of HSE06's gap. In our tests on 56 compounds of Tl, Pb or Bi, HSE06 without spin–orbit coupling missed the measured gap by 0.5 eV on average, and was usually too wide.", "Coordinates of k are in the reciprocal axes of the conventional cell.", "The remaining notes are on the crystal's structure and ground state.", "The gap in r²SCAN is typically 20 to 30% too narrow, by our tests.", "With spin–orbit coupling a gap in r²SCAN is usually too narrow, so it needn't be nearer the real one than the gap without."], "caution": "Some of these results are doubtful; see the notes after them.", "values": {"refractive_index_at_long_wavelengths": 1.77, "electronic_permittivity": 3.13, "refractive_index_at_589_nm": 1.8, "refractive_index_at_589_nm_by_polarisation": {"at 26° from c": 1.68, "at 49° from a": 1.85, "along b": 1.86}, "birefringence_at_long_wavelengths": 0.165, "birefringence_at_589_nm": 0.176, "abbe_number": 41, "onset_of_direct_absorption_at_1_per_μm_eV": 6.0, "onset_above_band_gap_eV": 0.1, "onset_of_direct_absorption_at_10_per_μm_eV": 6.19, "direct_absorption_at_589_nm_per_μm": 0, "efficiency_of_an_ideal_solar_cell_0.5_μm_thick_by_direct_absorption_percent": 0.0}, "structure": {"cell": {"a": 8.807, "b": 10.279, "c": 7.196, "beta": 112.89}, "sites": [["Ba", "4e", 0, 0.1462, 0.25], ["Pb", "4e", 0, 0.5982, 0.25], ["C", "8f", 0.2448, 0.3838, 0.2857], ["O", "8f", 0.1024, 0.3852, 0.1367], ["O", "8f", 0.1774, 0.2236, 0.6565], ["O", "8f", 0.1979, 0.0096, 0.6174]], "relaxed_in": "r²SCAN", "starting_structure": "a calculated one from the Alexandria database"}, "ground_state": {"method": "r²SCAN", "program": "dft", "energy_above_hull_meV_per_atom": 22, "magnetic_order": "none"}, "notes_on_the_results": {"notes": ["Every transition is moved up by 1.02 eV, which makes the least direct gap 6.00 eV, as in HSE06. The band gap in HSE06 is 5.90 eV, and without phonons nothing is absorbed between the two.", "The transition across r²SCAN's least direct gap, at a point near k = (0.58, 0.27, −0.21), is weak: its Kane energy 2|p|²/m is 0.31 eV, as a mean over polarisations. The first transition at that point whose mean Kane energy is 1 eV or more lies 0.55 eV higher.", "The polarisations' onsets lie close together: their spread, from where one reaches 1 per μm to where all do, is 0.04 eV.", "Up to 13 eV, the mean ε₂, smoothed by 0.1 eV, has peaks of 3.0 at 6.6 eV, 4.4 at 7.9 eV, 2.0 at 10.7 eV and 2.5 at 11.5 eV.", "Spin–orbit coupling, which is left out, narrows the least direct gap by 0.58 eV, and may move the onsets by as much."]}, "run_times": {"this_property": ["HSE06 single point with band energies (20 atoms, 3×3×3 k-mesh, bands at 8 k-points): 37 s on 16 vCPUs (Intel Xeon).", "r²SCAN single point with independent-particle optics (20 atoms, 4×4×4 k-mesh, 141 bands, k·p interpolation between the k-points): 1.9 min on 4 vCPUs (Intel Xeon).", "r²SCAN single point with independent-particle optics (20 atoms, 4×4×4 k-mesh, 1 k-point for the optics, 50 empty bands): 55 s on 4 vCPUs (Intel Xeon).", "Together these used 21 vCPU-minutes."]}}